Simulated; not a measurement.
{"formula": "Y6Mg5Sb", "space_group": "Cmmm", "property": "optical response and colour of a metal", "method": {"name": "r²SCAN", "program": "dft", "known_error": "In our tests on 21 metals, its reflectance near 633 nm missed the measured one by 4 percentage points in the median, but by 19 to 28 in copper, TiN and AuAl₂, and in an earlier test by 38 in VN."}, "notes": ["The spectrum is that of independent particles, without local fields or spin–orbit coupling. The free electrons' damping isn't calculated, but taken as 0.1 eV. The transitions between bands are smeared by 0.1 eV, and their lifetimes, which would smooth peaks and dips, are left out.", "A reflectance is a flat surface's at normal incidence, and the colour is that of its mirror reflection in daylight. They and ε are means over polarisations. The film is free-standing and has that mean ε, and the sunlight is AM1.5G. The sphere is far smaller than the wavelength, and a value for a range is a mean over photon energy.", "The lowest plasmon is taken as the first energy at which ε₁ rises through zero with an ε₂ under 2, or under 5 if that zero is sharp. The strongest peak of energy loss can lie far higher. Over 8 eV ε₁ often grazes zero, so the plasmon can be many eV wide, and another zero could have counted. Its energy hasn't been tested against measurement."], "values": {"unscreened_plasma_energy_of_free_electrons_eV": 2.38, "least_unscreened_plasma_energy_over_polarisations_eV": 1.97, "polarisation_of_plasmon_and_onset": "along a", "lowest_plasmon_eV": 12.19, "interband_onset_eV": null, "reflectance_percent": {"450 nm": 53, "550 nm": 55, "633 nm": 58, "650 nm": 59}, "permittivity_at_633_nm": {"ε1": -4.4, "ε2": 20}, "interband_ε2": {"0.5 eV": 35, "0.75 eV": 26, "1 eV": 26, "1.25 eV": 25, "1.5 eV": 28, "2 eV": 19, "3 eV": 11, "5 eV": 5.5}, "plasmonic_quality_−ε1/ε2_at_633_nm": 0.22, "colour_CIELAB": {"L*": 79, "a*": 2, "b*": 2, "C*": 3}, "sunlight_absorbed_by_an_opaque_piece_percent": 44, "daylight_through_a_10_nm_film_percent": 27, "width_of_hyperbolic_range_eV": 0.0, "absorption_of_a_small_sphere_in_water_um2_per_um3": {"400 to 700 nm": 19, "700 to 1350 nm": 4.9}, "mean_interband_ε2_from_800_to_2500_nm": 27}, "structure": {"cell": {"a": 5.37, "b": 16.169, "c": 7.479}, "sites": [["Y", "4k", 0, 0, 0.254], ["Y", "8n", 0, 0.3347, 0.2476], ["Mg", "2b", 0.5, 0, 0], ["Mg", "4i", 0, 0.1651, 0], ["Mg", "4j", 0, 0.1761, 0.5], ["Sb", "2c", 0.5, 0, 0.5]], "relaxed_in": "r²SCAN", "starting_structure": "a calculated one from the Alexandria database"}, "ground_state": {"method": "r²SCAN", "program": "dft", "energy_above_hull_meV_per_atom": 41, "magnetic_order": "none"}, "notes_on_the_results": {"notes": ["The free electrons' plasma energy is 2.38 eV (2.7 along a, 2.0 along b and 2.4 along c). The plasmon is given for light polarised along a, where the crystal conducts best. That polarisation's ε₁ first rises through zero at 0.66 eV, but with an ε₂ of 28 that is too damped to count as a plasmon. The lowest zero that is sharp, or has little loss, is the plasmon at 12.19 eV.", "Up to 8 eV, the mean ε₂ of the transitions between bands has a local peak of 6.0 at 6.0 eV. For light polarised along a, the ε₂ of the transitions between bands is already over 1 at 0.3 eV, the lowest energy that is looked at, so no onset is given. A clear window, in which it stays under 1 just above the plasmon, is looked for only where the plasmon lies under 5 eV.", "At 633 nm, depending on the polarisation, it reflects 57% along a, 60% along b and 58% along c, a contrast of 3 points.", "The absorption of a small sphere of it in water has no strong, clear peak between 0.5 and 5 eV, but rises to 77 μm² per μm³ by 5 eV. The sphere's plasmon needs ε₁ near −3.5 and a small ε₂.", "From 1.53 eV to 1.72 eV, ε₁ is negative for one polarisation and positive for another, and that is the widest of several such stretches. But to count as hyperbolic it has to be larger in size than ε₂ in both, and no such range is 0.05 eV wide. Within that stretch it comes nearest at 1.65 eV, where ε is −2.9 + 24i along a, 3.8 + 29i along b and 0.60 + 29i along c."]}, "run_times": {"this_property": ["r²SCAN single point with independent-particle optics (12 atoms, 200 k-points, 100-point k-mesh for the optics, 186 bands, k·p interpolation between the k-points): 1.7 min on 4 vCPUs (AMD EPYC)."]}}